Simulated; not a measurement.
{"formula": "Rb2MnGeBr6", "space_group": "Fm-3m", "property": "band gap", "method": {"name": "HSE06, without phonons or spin–orbit coupling", "program": "dft", "known_error": "We have no test on such magnets, and in our tests on 44 magnetic insulators of 3d metals HSE06 missed the measured gap by 0.7 eV on average."}, "notes": ["Whether the gap is direct is judged in the zone of the magnetic cell, which is twice as large as the crystal's primitive cell and folds its bands.", "Excitations within a partly filled d shell can absorb light far below this gap.", "The remaining notes are on the crystal's structure and ground state.", "r²SCAN+U+rVV10 can choose the wrong magnetic order, or give one to a crystal that really has none."], "structure": {"cell": {"a": 10.8}, "sites": [["Rb", "8c", 0.25, 0.25, 0.25], ["Mn", "4a", 0, 0, 0], ["Ge", "4b", 0.5, 0.5, 0.5], ["Br", "24e", 0.2459, 0, 0]], "relaxed_in": "r²SCAN+U+rVV10 (U = 1.7 eV on Mn)", "starting_structure": "a calculated one from the Alexandria database"}, "values": {"band_gap_eV": 2.76, "gap_type": "indirect", "least_direct_gap_eV": 2.84, "sizes_of_the_largest_moments_within_atomic_spheres_μB": {"Mn": 4.5}}, "ground_state": {"method": "r²SCAN+U+rVV10", "program": "dft", "energy_above_hull_meV_per_atom": 36, "band_gap_eV": 2.29, "magnetic_order": "antiferromagnetic"}, "run_times": {"this_property": ["HSE06 single point with band energies (20 atoms, 16 k-points, bands at 2 k-points, spin-polarised): 50 s on 16 vCPUs (Intel Xeon).", "PBEsol+U single point (20 atoms, 4 k-points, spin-polarised): 7 s on 4 vCPUs (Intel Xeon).", "HSE06 single point (20 atoms, 16 k-points, spin-polarised): 38 s on 16 vCPUs (Intel Xeon).", "Together these used 24 vCPU-minutes."]}}